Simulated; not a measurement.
{"formula": "YbMg2Sb2", "space_group": "P-3m1", "property": "a calculation that gave no result", "of": {"calculation": "the Boltzmann equation for a metal", "settings": {"spin-orbit": false, "functional": "r2SCAN"}}, "method": {"name": "An attempt at harmonic phonons and their coupling to the electrons by linear response in r²SCAN, without spin–orbit coupling, and then at the Boltzmann equation", "program": "dft"}, "notes": ["The remaining notes are on the crystal's structure and ground state.", "r²SCAN binds trivalent Yb too weakly, by about 0.6 eV for each Yb atom beyond its usual error, and divalent YbCl₂ by 0.4, in our tests against measurement."], "caution": "The crystal's structure or ground state is in some doubt; see the notes after the results.", "structure": {"cell": {"a": 4.629, "c": 7.405}, "sites": [["Yb", "1a", 0, 0, 0], ["Mg", "2d", "1/3", "2/3", 0.3664], ["Sb", "2d", "1/3", "2/3", 0.7591]], "relaxed_in": "r²SCAN+rVV10", "starting_structure": "a measured one from the Crystallography Open Database"}, "ground_state": {"method": "r²SCAN+rVV10", "program": "dft", "energy_above_hull_meV_per_atom": 0, "magnetic_order": "none"}, "notes_on_the_results": {"notes": ["No value is given. Its electrons' response to the phonons didn't converge. For the linear response, the crystal was first relaxed again in r²SCAN, where its volume is 1.5% larger. r²SCAN treats the f electrons of Yb as ordinary band electrons, which is wrong where they are nearly localised. Semilocal functionals put Yb's filled 4f levels too high, which makes metals of some of its compounds that are really insulators, and this may be one. The second relaxation and the linear response have no dispersion forces.", "The remaining notes are on the crystal's structure and ground state.", "r²SCAN puts ytterbium's filled 4f states too high, which often closes a gap. In that functional the crystal's electrons nearly fill whole bands, so the real one may well be a semiconductor.", "Spin–orbit coupling takes the ground state's density of states at the Fermi level from 0.17 to 3.19 per eV per atom. So large a change may come from a sharp peak, and is then unreliable."]}, "run_times": {"this_calculation": ["r²SCAN single point, 2 runs (5 atoms): 5 s (75 k-points) and 10 s (756 k-points) on 4 vCPUs (Intel Xeon).", "r²SCAN relaxation, 2 runs (5 atoms): 9 s (320 k-points, 2 steps) and 18 s (196 k-points, 5 steps) on 4 vCPUs (Intel Xeon).", "r²SCAN DFPT electron–phonon coupling with its ground state, Boltzmann resistivity and Eliashberg equations, with its SCF unconverged (5 atoms, 144 k-points, 18-point q-mesh): 43 min on 16 vCPUs (Intel Xeon).", "Together these used 11 vCPU-hours."]}}